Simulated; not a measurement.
{"formula": "K2MnGeBr6", "space_group": "R-3", "property": "magnetic ground state among collinear orders", "method": {"name": "r²SCAN+U+rVV10 (U = 1.7 eV on Mn)", "program": "dft", "known_error": "On oxides and halides with a U in our tests, it told rightly whether a magnet has a net moment or is an antiferromagnet in 158 of 184, missed measured ordered moments by 0.3 μB on average, and gave an order to 10 of 11 that really have none. Its competing phases and elements may have used any of our builds. Put on one zero, their energies agreed within 0.13 meV per atom in nine of ten, but about one magnetic run in fifty ended in another state."}, "notes": ["The moments are spins alone, and a site's is that within a sphere whose radius is about 0.4 of its atom's shortest bond.", "In our tests on five chlorides and bromides, the gap in r²SCAN with a U was up to 1.5 eV too narrow."], "caution": "Some of these results are doubtful; see the notes after them.", "values": {"magnetic_order": "antiferromagnetic", "kind_of_order_is_decided_in_this_method": true, "net_moment_μB_per_formula_unit": 0.0, "site_moments_μB": {"Mn": [4.53, -4.53]}, "list_of_orders": [{"order": "the ground state's order (spins opposed in 1/3 of the Mn–Mn pairs at 7.45 Å)", "energy_meV_per_magnetic_atom": -5.5}, {"order": "spins opposed in all of the Mn–Mn pairs at 7.45 Å", "energy_meV_per_magnetic_atom": -5.4}, {"order": "spins opposed in 2/3 of the Mn–Mn pairs at 7.45 Å", "energy_meV_per_magnetic_atom": -1.0}, {"order": "parallel spins", "energy_meV_per_magnetic_atom": 0}]}, "structure": {"cell": {"a": 7.621, "c": 18.052}, "sites": [["K", "6c", 0, 0, 0.2462], ["Mn", "3a", 0, 0, 0], ["Ge", "3b", 0, 0, 0.5], ["Br", "18f", 0.008, 0.4299, 0.7493]], "relaxed_in": "r²SCAN+U+rVV10 (U = 1.7 eV on Mn)", "starting_structure": "a calculated one from the Alexandria database"}, "ground_state": {"method": "r²SCAN+U+rVV10", "program": "dft", "energy_above_hull_meV_per_atom": 42}, "notes_on_the_results": {"notes": ["By their coarse meshes of k-points, the list's energies can be several meV off.", "Spins are opposed in 1/3 of the Mn–Mn pairs at 7.45 Å and in 2/3 at 7.62 Å. The spins form alternating (101) layers, 6.2 Å apart. With its spins parallel, the net moment is 5.00 μB per formula unit, which counts the spin outside the spheres too.", "This is the lowest state found from four collinear starts. The list's distances and energies, per Mn, are from rougher runs with fewer k-points, on the structure relaxed from parallel spins. With the full k-points, and relaxed only where that promised a gain, this state lies 5.5 meV per Mn below parallel spins. Relaxing this order promised next to no gain, so its structure is the one to which the parallel start relaxed."]}}